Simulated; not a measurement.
{"formula": "ZrP2S6", "space_group": "P4_2/m", "property": "point defect", "of": {"defect": "interstitial H"}, "method": {"name": "DD-RSH-CAM supercell at one k-point, with the atoms held where r²SCAN left them after a search in PBEsol, and corrected for its size", "program": "VASP 6.6.1, with our DFT code for the band gap and the permittivities, and pydefect 0.10.1 for the correction", "known_error": "Hydrogen's levels were 0.13 eV from measured ones on average in eight semiconductors."}, "notes": ["Charges from +1 to −1 were calculated, in a supercell of 54 atoms whose images lie 9.6 Å apart. There, at one mean-value k-point, away from Γ, VASP relaxed 13 defect structures with PBEsol, and then, with r²SCAN, the best at each charge that the defect held. A relaxation stops, often at its first step in the second functional, once it is predicted to gain under 4 meV more in the first or 8 meV in the second, and that gain is counted. One that runs out of steps may have up to 50 meV left. The size correction (after Kumagai and Oba) uses a static permittivity of 7.3 to 11.9 by axis.", "VASP then ran DD-RSH-CAM on four of the defect's structures and on the perfect cell, with the atoms held. Those are the states that were stable in r²SCAN or might become so, and the hybrid hasn't tested any other charge. The valence-band top is the perfect cell's highest level, moved by r²SCAN's step from its k-point to the true top, and the gap of 3.0 eV is DD-RSH-CAM's by our DFT code. DD-RSH-CAM's share of exact exchange falls from 100% at short range to 18% at long range, which is the inverse of the crystal's electronic permittivity, and is half way between at 0.4 Å. Where a band edge is made of d levels whose shell isn't full, DD-RSH-CAM's gap can be far too wide: by 1 to 3 eV in the monoxides from MnO to NiO (Liu et al., 2020, J. Phys.: Condens. Matter 32, 015502). In our tests it is 0.7 eV too wide in TiO₂, whose shell is empty, and in LiCoO₂, whose cobalt has no moment, it is 6.5 eV where HSE06 gives 4.2.", "Only its likeliest places were calculated, so a lower one may have been missed. Only the nearest neighbours are listed, so longer bonds may be left out.", "The remaining notes are on the crystal's structure and ground state.", "The gap in r²SCAN is typically 20 to 30% too narrow, by our tests."], "caution": "Some of these results are doubtful; see the notes after them.", "structure": {"cell": {"a": 6.8, "c": 9.548}, "sites": [["Zr", "2e", 0, 0, 0.25], ["P", "4j", 0.0554, 0.3431, 0], ["S", "4j", 0.1807, 0.8405, 0], ["S", "8k", 0.207, 0.3066, 0.1791]], "relaxed_in": "r²SCAN", "starting_structure": "a calculated one from the Materials Project"}, "values": {"host_band_gap_eV": 3.03, "stable_charges": [1, -1], "transition_levels": [{"charges": "+1/-1", "above_valence_band_eV": 2.19, "below_conduction_band_eV": 0.85}]}, "ground_state": {"method": "r²SCAN", "program": "our DFT code", "energy_above_hull_meV_per_atom": 0, "magnetic_order": "none"}, "notes_on_the_results": {"notes": ["As the Fermi level rises through the gap, the defect's charge goes from +1 to −1. (+1/−1) lies 2.19 eV above the valence-band top and 0.85 eV below the conduction-band bottom. It takes more than one electron at once (negative U), and there the charge 0 lies 0.26 eV higher.", "Counting from the valence-band top, the study from r²SCAN's energies, in HSE06's gap of 2.5 eV, has (+1/−1) at 1.81 eV. That puts (+1/−1) 0.69 eV below HSE06's conduction-band bottom.", "At a charge of +1, it has 1 S at 1.36 Å. At a charge of −1, it has 1 P at 1.44 Å, and one P atom has moved 0.7 Å towards it.", "Another form of this crystal is 1 meV per atom lower, so this one may be unstable to a distortion that this supercell can't hold."]}, "run_times": {"this_property": ["Our DFT code, r²SCAN DFPT permittivity and Born charges with their ground state (18 atoms, 36 k-points, further k-points of its own for the field's response): 35 s on 16 vCPUs (AMD EPYC).", "Our DFT code, RPA@r²SCAN dielectric matrix at one q-point with its ground state (18 atoms, 2 k-points, 1,842 empty bands, 150 eV screening cutoff): 78 s on 16 vCPUs (AMD EPYC).", "Our DFT code, DD-RSH-CAM single point (18 atoms, 32 k-points): 96 s on 16 vCPUs (AMD EPYC).", "Our DFT code, DD-RSH-CAM's screened stand-in single point with band energies (18 atoms, 32 k-points, bands at 2 k-points): 2.2 min on 16 vCPUs (AMD EPYC).", "Our DFT code, r²SCAN single point (18 atoms, 36 k-points): 9 s on 4 vCPUs (AMD EPYC).", "Our DFT code, HSE06 single point with band energies (18 atoms, 32 k-points, bands at 2 k-points): 99 s on 16 vCPUs (AMD EPYC).", "Our DFT code, r²SCAN single point with band energies (18 atoms, 54 k-points, bands at 4 k-points): 12 s on 4 vCPUs (AMD EPYC).", "Our DFT code, r²SCAN DFPT Γ-point phonons, permittivity and Born charges with their ground state (18 atoms, 36 k-points, further k-points of its own for the field's response): 63 s on 16 vCPUs (AMD EPYC).", "pydefect, finite-size charge corrections, 36 runs: 2 to 5 s each on 4 vCPUs, summing to 1.9 min.", "Its runs, timed or not, include those on the perfect crystal, and the semilocal search for the defect's structures."]}}